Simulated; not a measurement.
{"title": "The binding of C–Cl pairs in Ru", "host": {"structure": "hexagonal close-packed", "space_group": "P6_3/mmc (194)", "sites_in_the_supercell": 96, "its_shortest_side_Å": 10.8}, "method": "Plane-wave PAW DFT in VASP 6.6.1, at 0 K and with no zero-point energy, in one periodic supercell of the ideal crystal. The learned potential PET-MAD proposed starts, and r²SCAN relaxed them. PBEsol and RPBE are single points on those structures, scaled to each one's own volume, and might themselves prefer others. All three share r²SCAN's corrections for a denser k-mesh and for elastic images. Relaxations were at a fixed lattice, at 420 eV on a 3×3×2 shifted mesh. The pairs' began shaken, and any symmetry that they nearly ended with was then made exact. The guests' values are from final single points at 500 eV, on a 4×4×4 shifted mesh, with Gaussian smearing of 0.2 eV extrapolated to none. The denser mesh is 6×6×6 shifted, with r²SCAN's density held, so VASP warns of its stress and forces, which aren't used. The ratios of the host's axes are r²SCAN's in our DFT code, another code. The potential relaxed 40 placings of the pair, and r²SCAN 5 of those: the nearest few, and the potential's lowest. So a lower form, or a bound one further apart, can have been missed. Of the forms that the potential's lowest led to, 1 lay over 0.12 eV above r²SCAN's lowest at the relaxations' settings, and went no further. Sites are compared without the correction for images, with a replaced atom going to the bulk. No run with a guest had spin.", "definitions": "A binding energy is the total energy of the two lone guests' cells, less that of the pair's cell and the perfect one, so it's positive where they attract. It's corrected for each cell's elastic energy with its periodic images, by point dipoles in an anisotropic continuum, from r²SCAN's stresses and stiffness in all three methods. Each guest is on the site that r²SCAN found lowest for it alone, of those listed as tried, and may shift in a pair. Only the lowest place of each sort is given, and another, such as a second kind of void, can lie within 0.03 eV. The host lacks only the atoms that the guests replace. No further vacancy, antisite or third guest takes part, and nothing precipitates, though any of those may lie far lower. Spins are collinear, with no spin–orbit coupling. A relaxation volume is that by which the free crystal would swell, and a moment is that in the atom's own sphere. A guest's neighbours are the host's atoms up to 0.35 Å beyond its nearest. A lone guest's offset of under 0.1 Å from its site may only be left from a shaken start.", "lab_check": "Pairs of a substitutional and an interstitial guest missed our mark against measurements. For O with Ti, V and Ta in Nb, r²SCAN binds too weakly by 0.19, 0.14 and 0.24 eV (27, 25 and 80%), so its mean error is 37% of their mean binding, where the mark was 30%. The signs and the order are right. Those measurements (Lauf and Altstetter, Acta Metall. 27, 1979) rest on a model of trapping in alloys of a few per cent. No other host, and no interstitial but O, was checked.", "known_errors": "The cell's size is probably the largest error. Going from 108 to 256 atoms moved r²SCAN's binding energy of the closest pair by 0.004 eV (2%) for Al–Al in Cu and 0.005 (10%) for Cu–Cu in Al, but by 0.08 (48%) for Ti–O in Al, whose greatest fell by 0.06 (60%). So one of under about 0.1 eV may be the cell's, even where the methods agree. Relaxing at the coarser settings can leave 0.02 eV, which is 20% of a weak binding of 0.1 eV. In five cases, denser meshes moved r²SCAN's by up to 0.024 eV (at most 14% of a case's largest), and the other two methods', with the shared correction, by up to 0.04 (at most 42%). In two, a higher cutoff with harder datasets moved them by up to 0.008 eV (5%). Those tests moved a lone guest's relaxation volume by up to 1.3 Å³ (20%). A harder search with the same potential, from another seed, found no lower pair in 6 of 6 cases. All these tests were in Al or Cu, but for one of the self-consistent mesh in Mo. Halving the smearing moves a binding energy by 0.005 eV on average (5% of a weak one), and by up to 0.025. No second code has repeated these values.", "host's_volume_per_atom_Å³": {"r²SCAN": 13.56, "PBEsol": 13.33, "RPBE": 13.97}, "lone_guests_in_r²SCAN": {"C": {"site": "between the sites", "other_sites_tried_eV_above_it": {"off-centre in a vacancy of Ru": 1.87}, "neighbours_Å": "6 Ru at 2.00", "Bader_charge": -0.84, "relaxation_volume_Å³": 8.0, "principal_elastic_dipoles_eV": [16.3, 16.3, 17.9]}, "Cl": {"site": "off-centre in a vacancy of Ru", "other_sites_tried_eV_above_it": {"between the sites": 3.17}, "neighbours_Å": "3 Ru at 2.30", "off_its_site_Å": 0.55, "Bader_charge": -0.47, "relaxation_volume_Å³": 4.3, "principal_elastic_dipoles_eV": [8.0, 8.0, 11.4]}}, "pairs": [{"distance_Å": 2.46, "binding_energy_eV": {"r²SCAN": 0.575, "PBEsol": 0.556, "RPBE": 0.479}, "of_which_the_corrections_eV": {"for_images": 0.017, "to_the_densest_mesh": -0.035}, "r²SCAN": {"shared_neighbours": 0, "change_in_relaxation_volume_Å³": -1.1, "host's_largest_move_Å": 0.18, "C": {"neighbours_Å": "2 Ru at 1.98, 2 Ru at 1.99, 1 Ru at 2.01", "Bader_charge": -0.75}, "Cl": {"neighbours_Å": "1 Ru at 2.19, 2 Ru at 2.36", "off_its_site_Å": 0.65, "Bader_charge": -0.45}}}, {"distance_Å": 3.51, "binding_energy_eV": {"r²SCAN": 0.258, "PBEsol": 0.238, "RPBE": 0.228}, "of_which_the_corrections_eV": {"for_images": 0.03, "to_the_densest_mesh": -0.029}, "r²SCAN": {"shared_neighbours": 0, "change_in_relaxation_volume_Å³": -0.2, "host's_largest_move_Å": 0.15, "C": {"neighbours_Å": "1 Ru at 1.98, 2 Ru at 1.99, 3 Ru at 2.02", "Bader_charge": -0.85}, "Cl": {"neighbours_Å": "2 Ru at 2.29, 1 Ru at 2.33", "off_its_site_Å": 0.55, "Bader_charge": -0.47}}}, {"distance_Å": 4.78, "binding_energy_eV": {"r²SCAN": 0.109, "PBEsol": 0.108, "RPBE": 0.085}, "of_which_the_corrections_eV": {"for_images": 0.025, "to_the_densest_mesh": -0.036}, "r²SCAN": {"shared_neighbours": 0, "change_in_relaxation_volume_Å³": -0.7, "host's_largest_move_Å": 0.18, "C": {"neighbours_Å": "1 Ru at 1.94, 4 Ru at 2.00, 1 Ru at 2.09", "Bader_charge": -0.81}, "Cl": {"neighbours_Å": "2 Ru at 2.30, 1 Ru at 2.32", "off_its_site_Å": 0.54, "Bader_charge": -0.48}}}], "greatest_binding_energy_of_these_eV": {"r²SCAN": 0.575, "PBEsol": 0.556, "RPBE": 0.479}, "the_methods'_agreement": {"the_closest_form": "attracts in r²SCAN, PBEsol and RPBE", "each_method's_lowest_form": "attracts in r²SCAN, PBEsol and RPBE", "methods_that_prefer_another_form_than_r²SCAN's_by_over_0.02_eV": "none"}, "pairing_constant": {"about": "The number of pairs over the product of the lone guests' numbers, all three counted per host atom, in a dilute solution at equilibrium. It's summed over the listed forms that bind, each by its number of orientations, and has no vibrational or magnetic entropy, so it's good only to an order of magnitude at best. It's less sure where a lone guest rattles on its site, as F does in Cu, whose 24 orientations could as well count as one. The guests may not move fast enough to reach it.", "log10_at_100_°C": {"r²SCAN": 8.2, "PBEsol": 8.0, "RPBE": 6.9}, "log10_at_400_°C": {"r²SCAN": 4.8, "PBEsol": 4.6, "RPBE": 4.1}}, "atoms_near_r²SCAN's_lowest_pair_Å": "C 0.00 0.00 0.00; Cl -1.59 -0.92 -1.64; Ru 0.03 -1.63 1.12; Ru -1.40 0.84 1.12; Ru 1.47 -0.81 -1.07; Ru 0.03 1.68 -1.07; Ru 1.45 0.84 1.11; Ru -2.81 -1.63 -3.31; Ru 0.05 -1.59 -3.20; Ru -1.35 0.84 -3.20; Ru -4.10 -0.77 -1.05; Ru -2.72 -3.17 -1.05; Ru -2.75 1.64 -1.05; Ru 0.05 -3.20 -1.05; Ru -2.71 -1.56 1.12; Ru 2.75 1.59 -1.07; Ru 2.76 -1.57 1.10; Ru 0.02 3.18 1.10; Ru -4.06 0.80 -3.19; Ru -1.34 -3.91 -3.19", "doubts": ["Some of these results are doubtful; see the notes after them."], "notes_on_the_results": {"doubts": ["Alone, Cl is in effect an interstitial bound to a vacancy, so part of a binding may be to the vacancy.", "r²SCAN's binding energy is still +0.11 eV in the farthest form, so further shells, and the guests' periodic images, may matter too."]}, "run_times": ["a reference's energy against its size, by r²SCAN in VASP (2 atoms): 155 s on 32 vCPUs (AMD EPYC).", "a reference's energy against its size, by PBEsol in VASP (2 atoms): 89 s on 32 vCPUs (AMD EPYC).", "a reference's energy against its size, by RPBE in VASP (2 atoms): 108 s on 32 vCPUs (AMD EPYC).", "a relaxation by r²SCAN at the quick settings, in VASP, 16 runs (96 to 97 atoms): 1,445 to 13,844 s each on 32 vCPUs (AMD EPYC, Intel Xeon).", "the strained host, for its stiffness, by r²SCAN in VASP, 6 runs (2 atoms): 556 to 1,048 s each on 32 vCPUs (AMD EPYC).", "tests of the perfect cell for a distortion and a moment, by r²SCAN in VASP (96 atoms): 9,716 s on 32 vCPUs (AMD EPYC).", "a single point by r²SCAN at the final settings, and on a denser mesh with its density held, in VASP, 9 runs (96 to 97 atoms): 3,506 to 15,899 s each on 32 vCPUs (AMD EPYC, Intel Xeon).", "a search with the learned potential PET-MAD, 9 runs: 31 to 171 s each on 8 vCPUs (AMD EPYC, Intel Xeon).", "a single point by PBEsol at the final settings, in VASP, 6 runs (96 to 97 atoms): 826 to 2,151 s each on 32 vCPUs (AMD EPYC, Intel Xeon).", "a single point by RPBE at the final settings, in VASP, 6 runs (96 to 97 atoms): 623 to 3,480 s each on 32 vCPUs (AMD EPYC, Intel Xeon)."]}